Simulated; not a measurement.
{"formula": "CsCuZrS3", "space_group": "Cmcm", "property": "the gap in a hybrid whose exact exchange follows the crystal's screening at every distance", "method": {"name": "a range-separated dielectric-dependent hybrid, starting from the crystal as relaxed in r²SCAN", "program": "dft", "run_in": "DD-RSH-CAM with spin–orbit coupling", "in_general": "DD-RSH-CAM (Chen et al., 2018, Phys. Rev. Materials 2, 073803) has full exact exchange at short range, and at long range a share 1/ε∞, by r²SCAN. Elements beyond Ni bring spin–orbit coupling, except beside some lanthanides. Zero-point motion is omitted. On 37 semiconductors without O or Cu, at measured cells, its mean error was 0.16 eV, and plain HSE06's 0.22. Many oxides' gaps are 0.5 to 1 eV too wide. The DFT code gives the permittivity, the screening and the levels. Our own scripts fit the range, and find the band edges, taking levels between the k-mesh's points from a like hybrid of shorter range.", "caveats": ["Where a band edge is made of d levels whose shell isn't full, DD-RSH-CAM's gap can be far too wide: by 1 to 3 eV in the monoxides from MnO to NiO (Liu et al., 2020, J. Phys.: Condens. Matter 32, 015502). In our tests it is 0.7 eV too wide in TiO₂, whose shell is empty, and in LiCoO₂, whose cobalt has no moment, it is 6.5 eV where HSE06 gives 4.2. In our tests DD-RSH-CAM gives Cu₂O its measured gap, but makes those of CuCl, CuBr and CuI 0.5 to 0.8 eV too wide."]}, "notes": ["The DFT code calculated the crystal as relaxed in r²SCAN, with no atom moved, and made its orbitals self-consistent in the dielectric-dependent hybrid DD-RSH-CAM. Here its share of exact exchange falls from 100% at short range to 14.5% at long range, and the rest is PBE's. The share is half way down when two electrons are 0.38 Å apart.", "Where a band edge is made of d levels whose shell isn't full, DD-RSH-CAM's gap can be far too wide: by 1 to 3 eV in the monoxides from MnO to NiO (Liu et al., 2020, J. Phys.: Condens. Matter 32, 015502). In our tests it is 0.7 eV too wide in TiO₂, whose shell is empty, and in LiCoO₂, whose cobalt has no moment, it is 6.5 eV where HSE06 gives 4.2. In our tests DD-RSH-CAM gives Cu₂O its measured gap, but makes those of CuCl, CuBr and CuI 0.5 to 0.8 eV too wide."], "caution": "Some of these results are doubtful; see the notes after them.", "values": {"band_gap_by_DD-RSH-CAM_in_eV": 1.99, "excess_of_the_least_direct_gap_over_the_band_gap_by_DD-RSH-CAM_in_eV": 0, "electronic_permittivity_by_r²SCAN": 6.88, "inverse_range_of_the_screening_in_Å⁻¹": 1.24}, "structure": {"cell": {"a": 3.786, "b": 15.514, "c": 9.86}, "sites": [["Cs", "4c", 0, 0.258, 0.25], ["Cu", "4c", 0, 0.5338, 0.25], ["Zr", "4a", 0, 0, 0], ["S", "4c", 0, 0.9459, 0.25], ["S", "8f", 0, 0.3901, 0.5521]], "relaxed_in": "r²SCAN", "starting_structure": "a calculated one from the Alexandria database"}, "notes_on_the_results": {"notes": ["The share at long range is the inverse of the electronic permittivity, which by perturbation theory in r²SCAN is 6.88, the mean of the principal values 4.36, 7.99 and 8.28. One share is a rough description of screening that differs so much by direction.", "The inverse range, μ = 1.24 Å⁻¹, is fitted to the screening, as calculated at 1202 wavevectors in the random-phase approximation on r²SCAN's bands.", "Band gap in DD-RSH-CAM, with spin–orbit coupling: 1.99 eV, direct, at Γ. Without the coupling the band gap is the same. The change that the coupling makes was found on a coarser k-mesh."]}, "run_times": {"this_calculation": ["r²SCAN DFPT permittivity and Born charges with their ground state (12 atoms, 80 k-points, 270-point k-mesh for the density and further k-points of its own for the field's response): 92 s on 16 vCPUs (AMD EPYC).", "RPA@r²SCAN dielectric matrix at one q-point with its ground state (12 atoms, 3 k-points, 1,208 empty bands, 150 eV screening cutoff): 16 s on 16 vCPUs (AMD EPYC).", "DD-RSH-CAM single point, 2 runs (12 atoms): 38 s (20 k-points) and 4.2 min (81 k-points) on 16 vCPUs.", "DD-RSH-CAM's screened stand-in single point with band energies, 2 runs (12 atoms): 2.5 min (20 k-points, bands at 4 k-points) and 4.4 min (81 k-points, bands at 5 k-points) on 16 vCPUs (Intel Xeon).", "r²SCAN+SOC single point with band energies (12 atoms, 40 k-points, with a search for the band edges over many further k-points): 21 s on 16 vCPUs (Intel Xeon).", "DD-RSH-CAM+SOC single point (12 atoms, 20 k-points): 5.5 min on 16 vCPUs (AMD EPYC).", "Together these used 5.1 vCPU-hours."]}}